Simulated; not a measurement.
{"formula": "SrYBS4", "space_group": "P2_1/m", "property": "effective masses", "method": {"name": "r²SCAN without spin–orbit coupling or phonons, as the bare bands' conductivity masses, averaged over each edge's carriers at 300 K", "program": "The DFT code and BoltzTraP2 26.3.1", "known_error": "In our tests against HSE06 with spin–orbit coupling, r²SCAN's mean masses were 8% off for the electrons of 12 semiconductors and 13% off for the holes of nine, which were mostly too light."}, "notes": ["A carrier's mass is the harmonic mean over directions.", "The distance to the next band is the least at one k-point, among the states within 0.1 eV of the edge.", "Coordinates of k are in the reciprocal axes of the conventional cell.", "The remaining notes are on the crystal's structure and ground state.", "The gap in r²SCAN is typically 20 to 30% too narrow, by our tests."], "structure": {"cell": {"a": 6.157, "b": 6.293, "c": 7.953, "beta": 107.5}, "sites": [["Sr", "2e", 0.2203, 0.25, 0.4291], ["Y", "2e", 0.2706, 0.25, 0.9469], ["B", "2e", 0.717, 0.25, 0.8108], ["S", "2e", 0.8934, 0.25, 0.0597], ["S", "2e", 0.9059, 0.25, 0.6511], ["S", "4f", 0.4839, 0.5089, 0.2354]], "relaxed_in": "r²SCAN", "starting_structure": "a calculated one from the Alexandria database"}, "values": {"electron_mass_mₑ": 0.75, "electron_masses_by_direction_mₑ": {"along b": 0.58, "at 13° from c": 0.59, "at 13° from the normal to the bc plane": 1.7}, "electron_density_of_states_mass_mₑ": 0.88, "effective_density_of_conduction_states_at_300_K_per_cm3": 2.1e+19, "conduction_bottom_at": "zone-boundary point k = (0.5, 0, 0)", "distance_to_the_next_conduction_band_eV": 1.01, "hole_mass_mₑ": 0.79, "hole_masses_by_direction_mₑ": {"along b": 0.33, "at 29° from the normal to the ab plane": 2.0, "at 29° from a": 3.5}, "hole_density_of_states_mass_mₑ": 1.2, "effective_density_of_valence_states_at_300_K_per_cm3": 3.2e+19, "valence_top_at": "Γ", "distance_to_the_next_valence_band_eV": 0.47}, "ground_state": {"method": "r²SCAN", "program": "dft", "energy_above_hull_meV_per_atom": 35, "magnetic_order": "none"}, "run_times": {"this_property": ["r²SCAN single point with band energies, 6 runs (14 atoms, 30 k-points): from 6 s (bands at 63 k-points) to 14 s (bands at 320 k-points) on 16 vCPUs, summing to 68 s.", "BoltzTraP2, band interpolation and Boltzmann transport (14 atoms, 2 bands, 705 irreducible k-points): 27 s on 4 vCPUs (AMD EPYC).", "Together these used 20 vCPU-minutes."]}}